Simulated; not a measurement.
{"formula": "MnCuAu5", "space_group": "P4/mmm", "property": "Mössbauer parameters", "of": {"nucleus": "197Au"}, "method": {"name": "r²SCAN", "program": "dft", "known_error": "Those of linear gold(I) were 11 to 38% too small, and those of square-planar gold(III) up to 1.9 mm/s off, most of all where the measured one is near zero. These runs use the DFT code's usual PAW data, as the ground state did."}, "notes": ["The hyperfine field rests on the calculated magnetic order, leaves out its orbital and dipolar parts, which can be as large, and isn't given as a value. It has hardly been tested at this nucleus, and may be several times off.", "Spin–orbit coupling is left out, which can move the gradients at and beside Au. In our tests it moved some heavy elements' by next to nothing, and Bi's in Bi₂Se₃ by over half.", "The gradients are those of the magnetic state, whose order, uneven filling of the orbitals or slight distortion can give a site a gradient or an asymmetry that the structure's symmetry forbids.", "Where the asymmetry is near 1, the signs and Vzz's axis say little.", "A range runs over a site's atoms, which the magnetic state makes differ.", "The remaining notes are on the crystal's structure and ground state.", "r²SCAN can give a metal moments that are too large, or that the real one lacks, and can choose the wrong order."], "values": {"sites": {"Au1": {"isomer_shift_mm_per_s": null, "quadrupole_splitting_mm_per_s": -0.72, "Vzz_1e21_V_per_m2": -6.77, "asymmetry": 0.16, "Vzz_axis": "along c", "contact_hyperfine_field_T": null}, "Au2": {"isomer_shift_mm_per_s": null, "quadrupole_splitting_mm_per_s": -1.34, "Vzz_1e21_V_per_m2": -11.4, "asymmetry": {"from": 0.78, "to": 0.84}, "Vzz_axis": "at right angles to c", "contact_hyperfine_field_T": null}}}, "structure": {"cell": {"a": 4.11, "c": 7.094}, "sites": [["Mn", "1a", 0, 0, 0], ["Cu", "1d", 0.5, 0.5, 0.5], ["Au", "1c", 0.5, 0.5, 0], ["Au", "4i", 0, 0.5, 0.2812]], "relaxed_in": "r²SCAN", "starting_structure": "a calculated one from the Alexandria database"}, "ground_state": {"method": "r²SCAN", "program": "dft", "energy_above_hull_meV_per_atom": 45, "magnetic_order": "antiferromagnetic"}, "notes_on_the_results": {"notes": ["The parameters are for atoms at rest. Velocities are for the γ ray of 77.3 keV. The splitting has the sign of eQVzz, for the ground level's tabulated quadrupole moment Q of +547 mb (Stone, IAEA, INDC(NDS)-0833, 2021). A site's number counts its element's sites in the structure's order.", "At Au1 the isomer shift comes out as +0.75 mm/s.", "At Au1 the calculation gives a contact hyperfine field of zero.", "At Au2 the isomer shift comes out as +1.49 to +1.51 mm/s.", "At Au2 the calculation gives a contact hyperfine field of size 0.0 to 32.7 T.", "By Löwdin's projections in the DFT code, Au1's d orbitals hold 9.73 electrons, and dxy + dx²−y² − (dxz + dyz)/2 − dz² is +0.01, with z along the axis of Vzz; Au2's d orbitals hold 9.75 electrons, and dxy + dx²−y² − (dxz + dyz)/2 − dz² is +0.02, with z along the axis of Vzz. These counts move charge from anions to cations, so they compare only between sites with like neighbours, and to about 0.03 electron. A positive imbalance makes Vzz more positive, but uneven p orbitals, which aren't counted, often outweigh it.", "The isomer shift is against a source in Pt, from the density at the nucleus by a straight line that is fitted to the measured shifts of 12 sites. It misses those by nearly a fifth of their range, so the shift isn't given as a value."]}, "run_times": {"this_property": ["r²SCAN single point with electric field gradients (14 atoms, 792 k-points, spin-polarised): 2.8 min on 16 vCPUs (Intel Xeon).", "r²SCAN single point with electric field gradients on a coarser k-mesh as a check (14 atoms, 384 k-points, spin-polarised): 3.7 min on 4 vCPUs (Intel Xeon).", "r²SCAN single point (14 atoms, 432 k-points, spin-polarised): 45 s on 16 vCPUs (AMD EPYC).", "Together these used 72 vCPU-minutes."]}}